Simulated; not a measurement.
{"formula": "MgV4O8", "space_group": "Pm", "property": "magnetocrystalline anisotropy and orbital moments", "method": {"name": "r²SCAN with spin–orbit coupling, by second variation with a local stand-in for r²SCAN's exchange–correlation kernel in the spins' response", "program": "dft", "known_error": "On insulators with first-row d³ or high-spin d⁵ ions in our tests, it missed the measured anisotropy by up to 0.35 meV per magnetic atom."}, "notes": ["The finest k-mesh has 2,048 points, with 85 empty bands and a smearing of 0.1 eV.", "An element's sites are numbered as they come in the structure.", "The remaining notes are on the crystal's structure and ground state.", "In our tests on oxides, the gap in r²SCAN with a U missed measured ones by 0.5 eV on average, and was about as often too wide as too narrow.", "r²SCAN+U can choose the wrong magnetic order, or give one to a crystal that really has none."], "caution": "Some of these results are doubtful; see the notes after them.", "values": {"anisotropy_constant_MJ_per_m3": null}, "structure": {"cell": {"a": 5.036, "b": 2.991, "c": 9.133, "beta": 90.82}, "sites": [["Mg", "1a", 0, 0, 0], ["V", "1a", 0.0051, 0, 0.3046], ["V", "1a", 0.3922, 0, 0.7728], ["V", "1b", 0.4929, 0.5, 0.0739], ["V", "1b", 0.8891, 0.5, 0.5658], ["O", "1a", 0.0857, 0, 0.6673], ["O", "1a", 0.2992, 0, 0.1643], ["O", "1a", 0.6301, 0, 0.9421], ["O", "1a", 0.7481, 0, 0.4403], ["O", "1b", 0.1503, 0.5, 0.4063], ["O", "1b", 0.2148, 0.5, 0.9089], ["O", "1b", 0.5697, 0.5, 0.6883], ["O", "1b", 0.8541, 0.5, 0.1653]], "relaxed_in": "r²SCAN+U (U = 1 eV on V)", "starting_structure": "a calculated one from the Materials Project"}, "ground_state": {"method": "r²SCAN+U", "program": "dft", "energy_above_hull_meV_per_atom": 82, "magnetic_order": "ferromagnetic"}, "notes_on_the_results": {"notes": ["None of the figures below is given as a value, since r²SCAN loses the gap that the crystal has in its ground state.", "Spin–orbit coupling is added to the collinear state by second variation. In r²SCAN the spin moments within atomic spheres are V4 1.36, V3 1.40, V1 0.92, V2 1.07, O7 −0.05, O4 −0.05, O1 −0.10 μB. This calculation leaves out the U, so its moments and gap differ from the ground state's. The net spin moment gives μ₀M = 0.51 T.", "The easiest direction comes out as b. Spins along [1 0 −0.72] cost 0.0202 meV per magnetic atom more, and along [1 0 0.43], the hardest, 0.0405. The barrier between the first two is K = 0.094 MJ/m³, to within about 0.011 from the k-points and their smearing.", "Orbital moments within atomic spheres, in second variation, with the spins along b and then along [1 0 −0.72], and positive where parallel to the atom's spin: V4 −0.031 and −0.035; V3 −0.036 and −0.027; V1 −0.028 and −0.025; V2 −0.020 and −0.021 μB.", "The remaining notes are on the crystal's structure and ground state.", "The crystal's relaxation began in space group P1 with 13 atoms in the primitive cell, and ended within 0.03 Å of the higher symmetry of space group Pm.", "Another structure of this formula, one from the Materials Project in space group C2/m, lies 15 meV per atom below the crystal."]}, "run_times": {"this_property": ["r²SCAN single point with force-theorem magnetic anisotropy, 3 runs (13 atoms, spin-polarised): from 70 s (135 k-points) to 6.7 min (256 k-points, 2,048-point k-mesh for the non-self-consistent bands) on 16 vCPUs (AMD EPYC), summing to 10 min.", "pymatgen, Ewald sums of magnetic dipoles: 2 s on 4 vCPUs (AMD EPYC).", "Together these used 2.7 vCPU-hours."]}}